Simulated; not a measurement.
{"formula": "V7Au", "space_group": "Pm-3", "property": "Mössbauer parameters", "of": {"nucleus": "197Au"}, "method": {"name": "r²SCAN", "program": "dft", "known_error": "In our tests on ten salts, and no alloy, its splittings missed the measured ones by 0.4 mm/s on average, and by as much where they were small."}, "notes": ["The parameters are for atoms at rest. They are calculated with harder PAW data than usual. Velocities are for the γ ray of 77.3 keV.", "The line was fitted to shifts from −1.47 to +2.45 mm/s, so one outside that range may be further off.", "The values leave out spin–orbit coupling."], "values": {"sites": {"Au": {"isomer_shift_mm_per_s": null, "quadrupole_splitting_mm_per_s": 0}}}, "structure": {"cell": {"a": 4.793}, "sites": [["V", "1a", 0, 0, 0], ["V", "6f", 0.242, 0, 0.5], ["Au", "1b", 0.5, 0.5, 0.5]], "relaxed_in": "r²SCAN", "starting_structure": "a guess, made by putting other elements into another crystal's structure, and relaxing or resizing it with learned potentials"}, "ground_state": {"method": "r²SCAN", "program": "dft", "energy_above_hull_meV_per_atom": 0, "magnetic_order": "none"}, "notes_on_the_results": {"notes": ["At Au the isomer shift comes out as +6.74 mm/s.", "By Löwdin's projections, Au's d orbitals hold 9.37 electrons. These counts move charge from anions to cations, so they compare only between sites with like neighbours, and to about 0.03 electron.", "The isomer shift is against a source in Pt, from the density at the nucleus by a straight line that is fitted to the measured shifts of 12 sites. It misses those by nearly a fifth of their range, so the shift isn't given as a value."]}, "run_times": {"this_property": ["r²SCAN single point with electric field gradients (8 atoms, 3,456 k-points, 800 eV cutoff): 18 s on 16 vCPUs (AMD EPYC).", "r²SCAN single point with electric field gradients (8 atoms, 13×13×13 k-mesh, 800 eV cutoff): 39 s on 4 vCPUs (AMD EPYC).", "r²SCAN single point (8 atoms, 864 k-points): 24 s on 4 vCPUs (AMD EPYC).", "Together these used 9.0 vCPU-minutes."]}}